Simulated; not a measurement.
{"formula": "ScZr", "space_group": "C2/m", "property": "electric field gradients and quadrupole couplings", "method": {"name": "r²SCAN", "program": "our DFT code", "known_error": "In our tests on 74 crystals, 83 quadrupole couplings of various elements lay typically 10% from the measured ones, and within 25% four times in five, though small ones can be far off."}, "notes": ["The gradients are for atoms at rest. Vzz is the tensor's principal value of largest size. A coupling is the size of eQVzz/h, for the isotope's tabulated quadrupole moment Q (Stone, IAEA, INDC(NDS)-0833, 2021)."], "caution": "Some of these results are doubtful; see the notes after them.", "structure": {"cell": {"a": 11.628, "b": 3.27, "c": 5.721, "beta": 118.6}, "sites": [["Sc", "4i", 0.1245, 0, 0.4626], ["Zr", "4i", 0.376, 0, 0.0458]], "relaxed_in": "r²SCAN", "starting_structure": "a calculated one from the Open Quantum Materials Database"}, "values": {"sites": {"Sc": {"Vzz_1e21_V_per_m2": 2.39, "asymmetry": 0.89, "Vzz_axis": "at 28° to its shortest bond (to Sc)", "isotope": "45Sc", "quadrupole_coupling_size_MHz": 12.7, "highest_NQR_line_MHz": 2.49}, "Zr": {"Vzz_1e21_V_per_m2": 5.41, "asymmetry": 0.71, "isotope": "91Zr", "quadrupole_coupling_size_MHz": 23.0, "highest_NQR_line_MHz": 6.39}}}, "ground_state": {"method": "r²SCAN", "program": "our DFT code", "energy_above_hull_meV_per_atom": 14, "magnetic_order": "none"}, "notes_on_the_results": {"notes": ["At Zr, a coarser mesh of k-points may change the gradient by up to a quarter, or by 0.04 × 10²¹ V/m² where it is small.", "Where the asymmetry is near 1, Vzz's sign and axis say little.", "The remaining notes are on the crystal's structure and ground state.", "An estimate puts this formula's other structure higher. It rests on a stored DFT result in VASP's r²SCAN, shifted by a fit to the scale of our DFT code's r²SCAN. Only the shift depends on a structure that a learned potential relaxed."]}, "run_times": {"this_property": ["Our DFT code, r²SCAN single point with electric field gradients, 2 runs (4 atoms): 13 s (4,096 k-points) and 34 s (12,100 k-points) on 16 vCPUs (AMD EPYC)."]}}